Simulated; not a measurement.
{"formula": "Cs3LaTm2Te6", "space_group": "C2/m", "property": "relaxed structure and formation energy", "method": {"name": "r²SCAN+rVV10", "program": "our DFT code"}, "notes": ["A learned potential took the relaxation's first steps, and DFT finished it. No distortion of lower symmetry was looked for, except any that an order of spins or orbitals brings, so the crystal may be unstable against one.", "The values with spin–orbit coupling rest on a further run, with no atom moved. All the others leave it out. In our tests on six compounds, our DFT code and VASP differed by 0.01 eV per atom on average in the coupling's effect on the formation energy.", "The hull is built from a list of measured and predicted phases of these elements, in the same method. Most of those were relaxed by a learned potential and then loosely by DFT, which in a few left the potential's cell as it was.", "A label such as Cs1 counts that element's sites, in the structure's order.", "The formation energy is relative to bcc Cs, double hcp La, hcp Tm (taken without spin, though weak 5d moments would lower that metal by about 25 meV per atom in r²SCAN with 4f frozen) and trigonal Te.", "Our list of phases has no other structure of this formula, so none was compared.", "Tm is calculated as trivalent, with its 4f electrons held in the core, so their moment and levels are left out. Its PAW file is pslibrary's, regenerated with an added f projector that was set by agreement with VASP.", "Holding 4f in the core leaves false steps in formation energy from one lanthanide to the next. The energy above the hull mostly cancels these steps. A frozen 4f shell overstates the lanthanides' contraction. In our r²SCAN tests against measured cells, insulators' volumes were typically 2% too large with Pr or Nd and 1 to 2% too small with Dy to Tm, against 0.5% too large with Y, La or Lu. Tm's empty 4f level may really lie below the conduction band, and narrow the gap.", "The gap in r²SCAN+rVV10 is typically 20 to 30% too narrow, by our tests.", "With spin–orbit coupling a gap in r²SCAN+rVV10 is usually too narrow, so it needn't be nearer the real one than the gap without.", "Its values with spin–orbit coupling are our DFT code's without it, plus the changes that VASP finds in r²SCAN, since our DFT code can't add it with our PAW files that hold 4f electrons in the core."], "values": {"formation_energy_eV_per_atom": -1.667, "energy_above_hull_meV_per_atom": 7, "band_gap_eV": 1.67, "gap_is_direct": false, "least_direct_gap_eV": 2.17, "density_g_per_cm3": 5.75, "volume_Å3_per_atom": 39.47, "magnetic_order_without_4f_moments": "none", "formation_energy_with_spin_orbit_eV_per_atom": -1.654, "band_gap_with_spin_orbit_eV": 1.39, "least_direct_gap_with_spin_orbit_eV": 2.04, "dimensions_of_bonding": 3, "is_polar": false, "nearest_neighbours_Å": {"Tm–Te": 3.07, "La–Te": 3.21, "Cs–Te": 3.71}, "neighbours": {"Cs1": "6 Te (2 at 3.71 and 4 at 3.82 Å)", "Cs2": "6 Te (2 at 3.74, 2 at 3.79 and 2 at 3.82 Å)", "La": "6 Te (2 at 3.21 and 4 at 3.23 Å) [LaTe₆ octahedron, angles 85 to 95°]", "Tm": "6 Te (4 at 3.07 and 2 at 3.08 Å) [TmTe₆ octahedron, angles 84 to 93°]", "Te1": "2 Tm at 3.07 Å, 1 La at 3.21 Å and 3 Cs (1 at 3.71 and 2 at 3.79 Å)", "Te2": "2 Tm at 3.07 and 3.08 Å, 1 La at 3.23 Å and 3 Cs (1 at 3.74 and 2 at 3.82 Å)"}, "lowest_mixture_of_other_formulas": [{"formula": "CsTmTe2", "space_group": "P6_3/mmc", "share_of_atoms": 0.667, "formation_energy_eV_per_atom": -1.633, "structure_is_by_analogy": true}, {"formula": "CsLaTe2", "space_group": "R-3m", "share_of_atoms": 0.333, "formation_energy_eV_per_atom": -1.759, "structure_is_by_analogy": true}], "energy_above_that_mixture_meV_per_atom": 7}, "structure": {"cell": {"a": 7.862, "b": 13.616, "c": 9.231, "beta": 106.51}, "sites": [["Cs", "2a", 0, 0, 0], ["Cs", "4g", 0, 0.3386, 0], ["La", "2d", 0, 0.5, 0.5], ["Tm", "4h", 0, 0.1672, 0.5], ["Te", "4i", 0.2151, 0, 0.6902], ["Te", "8j", 0.2385, 0.3259, 0.6926]], "relaxed_in": "r²SCAN+rVV10", "before_relaxation": {"source": "a calculated one from the Alexandria database", "space_group": "C2/m", "cell": {"a": 7.965, "b": 13.797, "c": 9.304, "beta": 106.61}, "sites": [["Cs", "2a", 0, 0, 0], ["Cs", "4g", 0, 0.337, 0], ["La", "2d", 0, 0.5, 0.5], ["Tm", "4h", 0, 0.1671, 0.5], ["Te", "4i", 0.2157, 0, 0.6889], ["Te", "8j", 0.2372, 0.3264, 0.6905]]}}, "notes_on_the_results": {"notes": ["Through its 6 Te, La shares edges with 6 Tm. Through its 6 Te, Tm shares edges with 3 La and 3 Tm. That count leaves out Cs.", "No moments survive from a start with parallel spins.", "The band gap is indirect, from Γ to the zone-boundary point k = (0, 1, 0). The least direct gap lies at a point near k = (0.5, 0.32, −0.46). Here k is in the reciprocal axes of the conventional cell.", "In VASP's r²SCAN, the gap with spin–orbit coupling is 1.43 eV, against 1.71 eV without it. Its band edges weren't searched for again with spin–orbit coupling, so its gap with that may be too wide."], "on_the_method": {"known_error": "On compounds with a large volume per atom in our tests, it missed measured formation enthalpies by 0.06 eV per atom and volumes by 1.7% on average. Its competing phases and elements may have used any of our builds. Put on one zero, their energies agreed within 0.13 meV per atom in nine of ten, but about one magnetic run in fifty ended in another state."}}, "run_times": {"relaxation_and_ground_state": ["The learned potential PET-OMat, first guess at the structure, which DFT may not use (12 atoms): 9 s on 4 vCPUs (Intel Xeon).", "Our DFT code, r²SCAN+rVV10 single point (12 atoms, 3×3×3 k-mesh, spin-polarised): 49 s on 4 vCPUs (Intel Xeon).", "Our DFT code, r²SCAN+rVV10 relaxation, 2 runs (12 atoms): 10 s (3×3×3 k-mesh, 6 steps) and 17 s (100 k-points, 2 steps) on 16 vCPUs (Intel Xeon).", "Our DFT code, r²SCAN+rVV10 single point with band energies, 3 runs (12 atoms, 3×3×3 k-mesh): from 13 s (bands at 45 k-points) to 26 s (bands at 65 k-points) on 16 vCPUs (Intel Xeon), summing to 62 s.", "Our DFT code, r²SCAN+rVV10 single point with band energies (12 atoms, 3×3×3 k-mesh, bands at 15 k-points): 47 s on 4 vCPUs (Intel Xeon)."]}}